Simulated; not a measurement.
{"material": "amorphous HfAl₂O₅", "defect": "Cr in place of Al", "method": "These results are calculated by density functional theory, in the hybrid HSE06 unless a key names another functional. The film is modelled by 6 periodic cells, with no surface, which were chosen from 8 for a low energy and a wide gap. First the learned potential PET-MAD-S 1.6 quenched them from the melt at about 70 K/ps, with springs to keep hot anions from pairing. r²SCAN then aged each by keeping whichever of over 100 local disturbances lowered it, and r²SCAN+rVV10 relaxed it to zero stress. Plain r²SCAN then relaxed its atoms once more. Each site is a random Al atom of a cell. The film only relaxes about the defect, and isn't melted or annealed with it, so an impurity that was there during growth may be bonded otherwise. Our plane-wave PAW DFT code relaxed each charge at fixed volume and spin, first in r²SCAN (500 eV) from distorted starts and from the neighbouring charges' structures, and then in HSE06 (450 eV) from the best of those, at the k-point (¼, ¼, ¼), with Γ too for the band edges. Spin–orbit coupling and zero-point motion are left out. Charged cells have Kumagai and Oba's correction, and vertical levels that of Gake et al., both in our own code, with the film's dielectric constants from perturbation theory in r²SCAN, at Γ in one to three of its cells.", "known_error": "In our tests, mostly on vacancies, H and main-group guests in oxides and nitrides, a site's thermodynamic level in HSE06 moved by 0.05 eV in VASP at the same structures (root mean square), by 0.2 in a cell four times as large, and by 0.2 with 60% more starts, which moved a mean of six sites by 0.1. Most hardly moved, and a few by 1 eV or more. Those starts moved HSE06's vertical levels by 0.4 eV, and formation energies in both HSE06 and r²SCAN by 0.2, apart from two sites in Si₃N₄. Where we compared them, HSE06's gaps of such cells lay from about 1.5 eV under measured ones (SiO₂ and AlN) to about 1 over (Nb₂O₅), so whether a level near an edge is in a real film's gap isn't settled.", "check_against_measurements": "In HSE06, eleven vertical levels in amorphous oxides were 0.9 eV from measured absorption, photoemission and detrapping energies (root mean square), which misses our bar of 0.6, though an absorption also has the attraction that these leave out. The error in a change was 1.2 eV, against 2.1 for predicting none. HSE06's thermodynamic levels in two silicate glasses failed against redox potentials in melts: under 80% of pairs were in order, and changes were worse than predicting none. A melt compensates each charge and these cells don't, and the errors follow the defect's charge, by about 1 eV for each unit.", "definitions": "A level is the Fermi level at which two relaxed charges are equal in energy, whatever barrier lies between them. A vertical level keeps the atoms of its first charge, and has no attraction between electron and hole. Each method's edges are its own highest filled and lowest empty levels of the same cell with nothing added. They can be tail states, and they and the film's own traps can lie on the miscoordinated atoms that a fast quench leaves. U is the level at which a charge gains an electron less that at which it loses one. It is given only at sites where every carrier is on or beside the defect, and the spin on the Cr changes in both steps with no bond between anions made or broken, so its mean needn't be the difference of the mean levels. A carrier counts as spread if under about half of it lies in a sphere of 15 atoms' volume. So small a cell can't hold a shallow, hydrogen-like state. A state with no unpaired electron is spin-restricted. Each method has its own state of each charge, which is the lowest that it found, except that one with a spread carrier has to be 0.7 eV lower to count, and one with a carrier trapped elsewhere 0.5 eV. Charges that weren't tried can be lower, as the film itself can trap further carriers. A bond is any contact within 0.45 Å of the covalent radii's sum that no third atom bridges at over 80°. Formation energies have the Fermi level at the method's own valence edge, and exchange atoms with bcc Cr and fcc Al. They leave out what the glass itself gained, where undoing the defect shows a gain. If the Cr held all the change, its formal valence would be the charge plus 3. An atom's spin or share is that in its Voronoi cell.", "charges_tried": ["+3", "+2", "+1", "0", "−1"], "site": "6 of 6", "place_angstrom": [6.22, 3.87, 6.17], "bonds_of_the_Al_that_was_there_in_r2scan": "O at 1.74, O at 1.75, O at 1.76, O at 1.78 Å", "the_host_cells_atoms_by_number_of_bonds_in_r2scan": {"Al": {"4": 12, "5": 16}, "Hf": {"5": 1, "6": 6, "7": 6, "8": 1}, "O": {"2": 1, "3": 59, "4": 10}}, "structure_before_relaxing_made_from_the_r2scan_host": {"lattice_angstrom": [[10.791, 0.1, -0.042], [0.098, 10.955, 0.252], [-0.041, 0.252, 10.757]], "positions_angstrom": {"Al1": [6.26, 1.24, 0.0], "Al2": [2.2, 8.17, 2.0], "Al3": [8.25, 2.68, 8.55], "Al4": [1.73, 4.39, 8.65], "Al5": [5.03, 7.85, 1.93], "Al6": [8.32, 8.06, 10.44], "Al7": [5.21, 2.36, 2.54], "Al8": [2.79, 6.66, 9.93], "Al9": [5.79, 10.55, 2.61], "Al10": [7.37, 8.32, 4.0], "Al11": [9.44, 3.88, 0.47], "Al12": [7.8, 1.38, 5.52], "Al13": [8.97, 5.98, 2.09], "Al14": [10.79, 7.15, 8.44], "Al15": [3.87, 10.4, 11.01], "Al16": [1.21, 5.73, 1.28], "Al17": [8.58, 11.52, 2.58], "Al18": [5.78, 8.23, 9.68], "Al19": [8.44, 5.61, 4.8], "Al20": [10.71, 4.69, 6.47], "Al21": [3.26, 4.06, 3.18], "Al22": [4.01, 8.1, 4.74], "Al23": [6.09, 8.08, 6.47], "Al24": [4.8, 5.66, 8.22], "Al25": [1.66, 9.48, 9.8], "Al26": [0.92, 7.46, 5.62], "Al27": [5.47, 5.59, 3.84], "Hf28": [10.23, 8.89, 2.64], "Hf29": [9.37, 9.44, 5.95], "Hf30": [7.17, 10.64, 8.34], "Hf31": [10.33, 0.57, 7.71], "Hf32": [10.05, 2.88, 3.55], "Hf33": [2.32, 0.38, 2.7], "Hf34": [3.43, 1.25, 8.37], "Hf35": [2.83, 5.14, 5.9], "Hf36": [5.97, 4.76, 0.58], "Hf37": [10.67, 1.09, 0.13], "Hf38": [4.91, 0.54, 5.57], "Hf39": [1.71, 1.91, 5.59], "Hf40": [2.41, 3.09, 0.57], "Hf41": [7.77, 5.65, 8.47], "O42": [0.86, 5.72, 5.5], "O43": [2.72, 6.77, 0.94], "O44": [7.21, 1.45, 9.35], "O45": [5.57, 7.2, 4.8], "O46": [9.09, 5.53, 6.43], "O47": [10.81, 8.14, 6.98], "O48": [5.6, 0.9, 3.52], "O49": [2.68, 7.49, 5.71], "O50": [5.9, 4.79, 9.34], "O51": [7.29, 10.73, 6.12], "O52": [8.58, 4.13, 9.64], "O53": [1.34, 9.62, 2.91], "O54": [8.56, 1.6, 7.09], "O55": [5.67, 6.25, 2.12], "O56": [6.11, 2.66, 1.03], "O57": [10.48, 11.08, 5.95], "O58": [9.45, 4.78, 3.56], "O59": [13.15, 9.38, 0.61], "O60": [-0.23, 8.3, 4.61], "O61": [5.24, 0.49, 7.6], "O62": [3.12, 10.33, 9.27], "O63": [6.23, 6.52, 7.42], "O64": [3.43, 2.3, 2.33], "O65": [1.74, 5.21, 10.32], "O66": [4.63, 0.95, 10.21], "O67": [6.18, 8.89, 2.85], "O68": [10.48, 3.11, 5.49], "O69": [4.88, 9.38, 5.66], "O70": [2.99, 0.43, 4.6], "O71": [7.94, 4.74, 1.31], "O72": [0.72, 7.22, 2.28], "O73": [6.04, 8.93, 8.05], "O74": [3.65, 8.19, 3.02], "O75": [0.9, 1.64, 3.52], "O76": [6.84, 4.92, 4.86], "O77": [8.54, 1.55, 3.9], "O78": [2.66, 2.94, 9.29], "O79": [6.27, 2.23, 5.59], "O80": [9.27, 2.2, 1.54], "O81": [0.21, 5.32, 8.19], "O82": [8.55, 9.76, 3.69], "O83": [9.18, 7.19, 9.13], "O84": [7.08, 11.22, 1.61], "O85": [5.12, 3.91, 3.25], "O86": [10.29, 5.37, 1.04], "O87": [3.62, 1.88, 6.47], "O88": [7.38, 3.86, 7.48], "O89": [9.89, 10.69, 1.68], "O90": [5.02, 8.71, 0.38], "O91": [1.57, 3.71, 6.96], "O92": [3.66, 5.63, 4.08], "O93": [1.4, 7.78, 9.37], "O94": [8.26, 6.88, 3.54], "O95": [2.59, 3.49, 4.71], "O96": [9.1, 9.95, 7.92], "O97": [0.3, 10.55, 9.79], "O98": [7.71, 8.2, 5.74], "O99": [4.42, 7.06, 9.39], "O100": [9.05, 7.74, 1.29], "O101": [0.27, 3.23, 10.95], "O102": [1.8, 1.01, 0.75], "O103": [1.81, 4.34, 2.19], "O104": [6.94, 6.92, 10.24], "O105": [2.96, 5.63, 8.12], "O106": [7.37, 9.47, 10.03], "O107": [9.83, 1.94, 9.12], "O108": [1.49, 0.99, 7.46], "O109": [4.17, 10.64, 2.01], "O110": [4.07, 4.28, 0.65], "O111": [4.7, 4.6, 6.67], "Cr112": [6.22, 3.87, 6.17]}}, "gap_in_hse06_ev": 5.51, "gap_in_r2scan_ev": 4.44, "levels": [{"charges": "+3/+2", "above_valence_edge_in_hse06_ev": 0.42, "below_conduction_edge_in_hse06_ev": 5.09, "above_valence_edge_in_r2scan_ev": 0.13}, {"charges": "+2/+1", "above_valence_edge_in_hse06_ev": 1.19, "below_conduction_edge_in_hse06_ev": 4.32, "above_valence_edge_in_r2scan_ev": 0.81}, {"charges": "+1/0", "above_valence_edge_in_hse06_ev": 2.32, "below_conduction_edge_in_hse06_ev": 3.19, "above_valence_edge_in_r2scan_ev": 1.89}, {"charges": "0/−1", "above_valence_edge_in_hse06_ev": 4.06, "below_conduction_edge_in_hse06_ev": 1.45, "above_valence_edge_in_r2scan_ev": 3.54}], "vertical_levels": [{"from_charge": "+3", "to_charge": "+2", "above_valence_edge_in_hse06_ev": 1.71, "below_conduction_edge_in_hse06_ev": 3.8}, {"from_charge": "+2", "to_charge": "+1", "above_valence_edge_in_hse06_ev": 2.62, "below_conduction_edge_in_hse06_ev": 2.89}, {"from_charge": "+1", "to_charge": "+2", "above_valence_edge_in_hse06_ev": -0.26, "below_conduction_edge_in_hse06_ev": 5.77, "notes_on_hse06": ["Here it lies within the valence band."]}, {"from_charge": "+1", "to_charge": "0", "above_valence_edge_in_hse06_ev": 4.18, "below_conduction_edge_in_hse06_ev": 1.33}, {"from_charge": "0", "to_charge": "+1", "above_valence_edge_in_hse06_ev": 0.6, "below_conduction_edge_in_hse06_ev": 4.91}, {"from_charge": "0", "to_charge": "−1", "above_valence_edge_in_hse06_ev": 5.49, "below_conduction_edge_in_hse06_ev": 0.02}, {"from_charge": "−1", "to_charge": "0", "above_valence_edge_in_hse06_ev": 2.52, "below_conduction_edge_in_hse06_ev": 2.99}], "u_by_charge_in_hse06_ev": {"+2": 0.77, "+1": 1.13, "0": 1.74}, "states_in_hse06": [{"charge": "+3", "unpaired_electrons": 0, "lowest_of_the_charges_tried_at_fermi_levels": "below 0.42 eV", "formation_energy_in_r2scan_ev": 0.81, "correction_included_in_hse06_ev": 1.24, "bonds_of_the_added_Cr": "O at 1.56, O at 1.59, O at 1.65, O at 1.71 Å", "other_minima": [{"uncorrected_energy_over_this_in_hse06_ev": -0.04, "unpaired_electrons": 2, "carriers": "some trapped elsewhere in the film"}], "unpaired_electrons_tried_in_either_method": [0, 2], "starts": {"HSE06": 2, "r²SCAN": 15}, "largest_force_ev_per_angstrom": 0.009, "relaxed_positions_of_atoms_that_moved_over_0.15_angstrom": {"Al2": [2.09, 8.21, 2.13], "Al4": [1.95, 4.36, 8.49], "Al8": [2.68, 6.75, 10.25], "Al10": [7.29, 8.25, 4.12], "Al12": [8.39, 1.12, 5.45], "Al16": [1.03, 5.76, 1.7], "Al17": [8.57, 11.89, 2.39], "Al19": [8.64, 5.62, 4.79], "Al21": [3.32, 4.09, 2.95], "Al24": [4.77, 5.77, 8.48], "Hf28": [10.11, 8.99, 2.76], "Hf29": [9.31, 9.28, 6.03], "Hf32": [10.27, 2.99, 3.42], "Hf35": [2.77, 5.15, 5.7], "Hf36": [5.93, 4.73, 0.73], "Hf39": [1.84, 1.92, 5.5], "Hf41": [7.71, 5.74, 8.57], "O43": [2.48, 6.69, 1.19], "O54": [8.71, 1.83, 7.04], "O57": [10.07, 11.14, 5.9], "O58": [9.55, 4.87, 3.47], "O60": [-0.16, 8.39, 4.72], "O63": [6.06, 6.39, 7.43], "O65": [2.09, 5.13, 10.1], "O68": [10.57, 3.15, 5.36], "O72": [0.59, 7.25, 2.56], "O77": [8.65, 1.68, 3.77], "O79": [6.5, 2.27, 5.54], "O80": [9.3, 2.36, 1.4], "O81": [0.39, 5.3, 8.14], "O82": [8.52, 9.59, 3.93], "O85": [5.29, 3.89, 3.25], "O88": [7.18, 3.86, 7.45], "O89": [9.81, 10.81, 1.76], "O92": [3.68, 5.63, 3.93], "O95": [2.69, 3.49, 4.56], "O98": [7.65, 8.09, 5.89], "O99": [4.29, 7.07, 9.58], "O103": [1.59, 4.19, 2.26], "O105": [3.27, 5.37, 7.71], "O108": [1.46, 0.91, 7.3], "O110": [3.96, 4.39, 1.11], "O111": [4.87, 4.17, 6.19], "Cr112": [6.37, 3.79, 6.02]}}, {"charge": "+2", "unpaired_electrons": 1, "carriers": "on or beside the defect", "lowest_of_the_charges_tried_at_fermi_levels": "above 0.42 eV and below 1.19 eV", "formation_energy_in_r2scan_ev": 0.94, "correction_included_in_hse06_ev": 0.58, "bonds_of_the_added_Cr": "O at 1.60, O at 1.65, O at 1.74, O at 1.77 Å", "atoms_with_most_spin": [{"atom": "Cr112", "spin": 0.97}], "unpaired_electrons_tried_in_either_method": [1], "starts": {"HSE06": 1, "r²SCAN": 9}, "largest_force_ev_per_angstrom": 0.035, "relaxed_positions_of_atoms_that_moved_over_0.15_angstrom": {"Al2": [2.1, 8.23, 2.11], "Al4": [1.94, 4.38, 8.51], "Al8": [2.69, 6.77, 10.21], "Al10": [7.28, 8.24, 4.11], "Al12": [8.24, 1.11, 5.46], "Al16": [1.06, 5.78, 1.66], "Al17": [8.55, 11.86, 2.38], "Al19": [8.59, 5.62, 4.81], "Al21": [3.34, 4.12, 2.96], "Al24": [4.77, 5.77, 8.43], "Hf28": [10.1, 8.99, 2.74], "Hf29": [9.3, 9.29, 6.01], "Hf35": [2.81, 5.16, 5.72], "Hf39": [1.85, 1.94, 5.51], "O43": [2.51, 6.72, 1.16], "O57": [9.99, 11.18, 5.88], "O60": [-0.15, 8.42, 4.71], "O63": [6.08, 6.45, 7.44], "O65": [2.07, 5.15, 10.13], "O72": [0.61, 7.26, 2.54], "O77": [8.6, 1.64, 3.76], "O79": [6.55, 2.19, 5.52], "O80": [9.29, 2.35, 1.41], "O81": [0.38, 5.3, 8.16], "O82": [8.51, 9.58, 3.9], "O85": [5.24, 3.86, 3.34], "O92": [3.7, 5.66, 3.94], "O95": [2.67, 3.51, 4.55], "O98": [7.67, 8.07, 5.88], "O99": [4.3, 7.08, 9.55], "O103": [1.65, 4.24, 2.23], "O105": [3.21, 5.44, 7.76], "O108": [1.45, 0.92, 7.29], "O110": [4.01, 4.39, 1.1], "O111": [4.84, 4.32, 6.24], "Cr112": [6.32, 3.74, 6.0]}}, {"charge": "+1", "unpaired_electrons": 2, "carriers": "on or beside the defect", "lowest_of_the_charges_tried_at_fermi_levels": "above 1.19 eV and below 2.32 eV", "formation_energy_in_r2scan_ev": 1.75, "correction_included_in_hse06_ev": 0.19, "bonds_of_the_added_Cr": "O at 1.72, O at 1.76, O at 1.77, O at 1.80 Å", "atoms_with_most_spin": [{"atom": "Cr112", "spin": 1.83}], "unpaired_electrons_tried_in_either_method": [0, 2], "starts": {"HSE06": 2, "r²SCAN": 11}, "largest_force_ev_per_angstrom": 0.024, "relaxed_positions_of_atoms_that_moved_over_0.15_angstrom": {"Al8": [2.76, 6.73, 10.07], "Al12": [8.12, 1.14, 5.49], "Al16": [1.15, 5.76, 1.43], "Al17": [8.55, 11.79, 2.41], "Al21": [3.34, 4.14, 3.01], "Hf29": [9.31, 9.3, 5.98], "O57": [9.96, 11.2, 5.88], "O65": [1.91, 5.18, 10.26], "O79": [6.46, 2.13, 5.57], "O82": [8.52, 9.59, 3.85], "O85": [5.19, 3.85, 3.41], "O105": [3.03, 5.6, 7.92], "O108": [1.43, 0.93, 7.31], "O110": [4.04, 4.36, 1.07], "Cr112": [6.27, 3.77, 6.06]}}, {"charge": "0", "unpaired_electrons": 3, "carriers": "on or beside the defect", "lowest_of_the_charges_tried_at_fermi_levels": "above 2.32 eV and below 4.06 eV", "formation_energy_in_r2scan_ev": 3.65, "bonds_of_the_added_Cr": "O at 1.83, O at 1.89, O at 1.90, O at 1.92 Å", "atoms_with_most_spin": [{"atom": "Cr112", "spin": 2.76}], "unpaired_electrons_tried_in_either_method": [1, 3], "starts": {"HSE06": 2, "r²SCAN": 10}, "largest_force_ev_per_angstrom": 0.029, "relaxed_positions_of_atoms_that_moved_over_0.15_angstrom": {"Al12": [8.11, 1.11, 5.53], "Al17": [8.46, 11.26, 2.7], "Al21": [3.33, 4.13, 3.04], "Hf29": [9.29, 9.32, 6.07], "Hf39": [1.81, 2.03, 5.56], "O51": [7.35, 10.55, 6.19], "O54": [8.44, 1.49, 7.24], "O57": [9.99, 11.18, 5.92], "O79": [6.52, 1.97, 5.52], "O80": [9.48, 2.42, 1.49], "O85": [5.14, 3.77, 3.6], "O101": [0.36, 3.28, 10.7], "O110": [4.1, 4.32, 1.13], "O111": [4.66, 4.82, 6.58], "Cr112": [6.09, 3.69, 5.98]}}, {"charge": "−1", "unpaired_electrons": 4, "carriers": "on or beside the defect", "lowest_of_the_charges_tried_at_fermi_levels": "above 4.06 eV", "formation_energy_in_r2scan_ev": 7.19, "correction_included_in_hse06_ev": 0.05, "bonds_of_the_added_Cr": "O at 1.90, O at 1.95, O at 2.08, O at 2.12 Å", "atoms_with_most_spin": [{"atom": "Cr112", "spin": 3.66}], "unpaired_electrons_tried_in_either_method": [0, 2, 4], "starts": {"HSE06": 2, "r²SCAN": 12}, "largest_force_ev_per_angstrom": 0.01, "relaxed_positions_of_atoms_that_moved_over_0.15_angstrom": {"Al12": [8.1, 1.12, 5.55], "Al21": [3.34, 4.16, 3.02], "Hf29": [9.3, 9.32, 6.06], "Hf39": [1.85, 2.03, 5.54], "O51": [7.39, 10.52, 6.21], "O54": [8.47, 1.46, 7.26], "O57": [10.04, 11.18, 5.93], "O79": [6.52, 1.9, 5.5], "O87": [3.77, 1.98, 6.45], "O95": [2.64, 3.6, 4.6], "O96": [9.19, 9.9, 8.04], "O105": [2.89, 5.74, 8.19], "O110": [4.04, 4.33, 0.97], "O111": [4.57, 4.91, 6.64], "Cr112": [5.92, 3.61, 6.1]}}]}